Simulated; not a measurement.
{"formula": "MgCdSe2", "space_group": "P-4m2", "property": "band gap's change with temperature", "method": {"name": "the non-adiabatic theory of Allen, Heine and Cardona, with r²SCAN's electrons and harmonic phonons from displaced atoms in a supercell, and a learned potential's thermal expansion", "program": "VASP 6.6.1, with our DFT code for the Born charges, the electronic permittivity and the expansion's effect on the gap; UPET 0.3.1 for the learned potentials; phonopy 4.13.0 to test the phonons; and our own scripts for the force constants, the longest polar waves, Fröhlich's estimate and the expansion", "known_error": "In our tests on tetrahedral group IV, III–V and II–VI semiconductors, 12 slopes near 300 K were typically 12% off measurement, mostly too gentle, and 15 zero-point shifts 40% off (most against the values in Miglio et al., arXiv:2011.12765), mostly too large in size, but other crystals may err far more: in LiH the method missed nearly all of the gap's measured fall from 0 to 300 K."}, "notes": ["Each shift, and each change of the cell, is from the static crystal, whose atoms are at rest. A band edge's shift is positive upward in energy. The edges' wave vectors are the ground state's, and a real or warm crystal may order its valleys otherwise. Excitons, spin–orbit coupling and the phonons' anharmonicity are left out.", "The thermal expansion is by the quasi-harmonic approximation to first order, in the learned potential PET-OMAD, on a structure that the potential relaxed and DFT didn't. Its strains are put on the cell that is given, and DFT gives their effect on the gap.", "Such potentials' expansions are typically 10 to 20% off measurement, and sometimes far more, and they often err on which axis expands more.", "The phonons were calculated in one supercell, of 64 atoms and with one wave vector for its electrons, and interpolated to a mesh of 26×26×20, with a correction for longer polar waves.", "A broadening of the levels by 20 meV leaves the polar phonons' part of the slope unsure by about 20%, and usually too steep.", "The interpolation has the atoms' dipoles but not their quadrupoles, which overstates the piezoelectric coupling to sound, and can steepen the gap's fall by a few hundredths of a meV/K.", "The vibrations are calculated without rVV10, in the cell that was relaxed with it.", "Fröhlich's binding, αħω, is what the field of the polar phonons alone would give a carrier at its band edge, and is only for comparison. Its mass is the square of the mean of √m over directions and over the edge's bands, a polar phonon's energy from the edge.", "The gap at 300 K is the ground state's gap plus the shift, so it has that gap's error.", "The remaining notes are on the crystal's structure and ground state.", "The gap in r²SCAN+rVV10 is typically 20 to 30% too narrow, by our tests."], "values": {"slope_at_300_K_meV_per_K": -0.6, "zero_point_shift_meV": -102, "shift_at_300_K_meV": -232, "change_from_0_to_300_K_meV": -130, "band_gap_at_300_K_in_r²SCAN+rVV10_eV": 1.8, "by_vibrations_at_a_fixed_lattice": {"slope_at_300_K_meV_per_K": -0.57, "zero_point_shift_meV": -89, "shift_at_300_K_meV": -217}, "by_thermal_expansion": {"slope_at_300_K_meV_per_K": -0.03, "zero_point_shift_meV": -14, "shift_at_300_K_meV": -15}, "valence_edge_at_a_fixed_lattice": {"at": "Γ", "slope_at_300_K_meV_per_K": 0.33, "zero_point_shift_meV": 56, "shift_at_300_K_meV": 127}, "conduction_edge_at_a_fixed_lattice": {"at": "Γ", "slope_at_300_K_meV_per_K": -0.24, "zero_point_shift_meV": -32, "shift_at_300_K_meV": -89}, "frohlich_coupling": {"hole": 1.3, "electron": 0.61}, "frohlich_binding_meV": {"hole": 40, "electron": 18}, "frohlich_mass_m_e": {"hole": 0.79, "electron": 0.17}, "mean_electronic_permittivity": 5.2, "mean_static_permittivity": 8.0, "mean_polar_phonon_meV": 30, "mean_phonon_meV": 20, "rms_displacement_along_one_axis_pm": {"Mg": {"0 K": 6.1, "300 K": 12.6}, "Se": {"0 K": 4.6, "300 K": 11.7}, "Cd": {"0 K": 4.7, "300 K": 13.5}}, "volume_change_in_a_learned_potential_percent": {"0 K": 0.43, "300 K": 0.52}, "axes_change_at_300_K_in_a_learned_potential_percent": {"a": 0.22, "c": 0.08}}, "structure": {"cell": {"a": 4.263, "c": 5.982}, "sites": [["Mg", "1a", 0, 0, 0], ["Cd", "1c", 0.5, 0.5, 0.5], ["Se", "2g", 0, 0.5, 0.2389]], "relaxed_in": "r²SCAN+rVV10", "starting_structure": "a calculated one, made by putting other elements into a structure from the Materials Project or the Crystallography Open Database and relaxing it with the learned potential PET-OMat"}, "ground_state": {"method": "r²SCAN+rVV10", "program": "our DFT code", "energy_above_hull_meV_per_atom": 14, "band_gap_eV": 2.04, "magnetic_order": "none"}, "notes_on_the_results": {"notes": ["A second learned potential, PET-MAD, gives its own expansion, likewise of a structure that it relaxed, which moves the gap by −15 meV at 0 K and −27 meV at 300 K, with a slope of −0.072 meV/K.", "Halving that mesh moves the shifts at 0 and 300 K by 11 and 2 meV, and the slope by 0.06 meV/K.", "In VASP's runs for the vibrations, the gap between the wave vectors of the ground state's edges is 2.07 eV before any shift."]}, "run_times": {"this_property": ["Our DFT code, r²SCAN single point (4 atoms, 150 k-points): 7 s on 4 vCPUs (AMD EPYC).", "Our DFT code, r²SCAN DFPT permittivity and Born charges with their ground state (4 atoms, 150 k-points, further k-points of its own for the field's response): 29 s on 4 vCPUs (AMD EPYC).", "The learned potential PET-OMAD, relaxation, and quasi-harmonic phonons in supercells (4-atom unit cell): 50 s on 4 vCPUs (AMD EPYC).", "Our DFT code, r²SCAN+rVV10 single point, 7 runs (4 atoms, 360 k-points): 9 to 12 s each on 4 vCPUs (AMD EPYC), summing to 75 s.", "Our DFT code, r²SCAN+rVV10 single point with band energies, 7 runs (4 atoms, 96 k-points): from 9 s to 14 s (both of those: bands at 64 k-points) on 4 vCPUs (AMD EPYC), summing to 79 s.", "The learned potential PET-MAD, relaxation, and quasi-harmonic phonons in supercells (4-atom unit cell): 60 s on 4 vCPUs (Intel Xeon)."]}}